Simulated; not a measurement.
{"formula": "Ba3SnO", "space_group": "Pm-3m", "property": "surface energy and work function", "of": {"face": "(1 1 0)", "termination": "half a plane of Ba, with BaSnO at 1.92 Å beneath it as cut"}, "method": {"name": "r²SCAN+rVV10 on a slab", "program": "dft", "known_error": "In our r²SCAN tests, work functions were 0.2 eV too low on average and up to 0.7 (37 faces of 16 crystals), and five elements' mean surface energies within 21% of measurement; compounds' are untested."}, "notes": ["The surface stress is rough: in our test on one face of a metal, it went from 0.8 to 1.9 N/m with the mesh and the thickness.", "The cut leaves half of one plane on each side, and a face that ends in a whole plane can have very different values.", "The cut breaks 14.4 Ba–Sn (3.84 Å) and 4.8 Ba–O (2.72 Å) bonds per nm², for the two new faces together.", "The slab is bare and stoichiometric. A learned potential (PET-OMat) chose its cut and starting positions, from which r²SCAN+rVV10 relaxed it, with its middle held. A reconstruction may have been missed, and no other thickness was tried.", "The values leave out spin–orbit coupling."], "caution": "The crystal's structure or ground state is in some doubt; see the notes after the results.", "structure": {"cell": {"a": 5.436}, "sites": [["Ba", "3c", 0, 0.5, 0.5], ["Sn", "1a", 0, 0, 0], ["O", "1b", 0.5, 0.5, 0.5]], "relaxed_in": "r²SCAN+rVV10", "starting_structure": "a measured one from the Crystallography Open Database", "slab": {"atoms": 20, "thickness_A": 15.4, "surface_cell": {"a": 5.44, "b": 7.69, "gamma": 90.0}}}, "values": {"surface_energy_J_per_m2": 0.65, "work_function_eV": 1.7, "tensile_surface_stress_averaged_over_directions_N_per_m": 0.7, "outer_atoms_move_out_from_slab_middle_A": {"Ba": -0.4}}, "ground_state": {"method": "r²SCAN+rVV10", "program": "dft", "energy_above_hull_meV_per_atom": 0, "magnetic_order": "none"}, "notes_on_the_results": {"notes": ["The remaining notes are on the crystal's structure and ground state.", "The ground state's bands, in r²SCAN+rVV10, touch or overlap only slightly, and that functional can close a real gap."]}, "run_times": {"this_property": ["The learned potential PET-OMat, screening and relaxations of candidate slabs, 3 runs (at most 112 atoms): from 45 s (1 face) to 1.9 min (7 faces) on 16 vCPUs (AMD EPYC), summing to 3.5 min.", "r²SCAN+rVV10 relaxation in a fixed cell, 5 runs (cell with vacuum): from 90 s (15 atoms, 49 k-points, 6 steps) to 12 min (30 atoms, 28 k-points, 7 steps) on 16 vCPUs (AMD EPYC), summing to 23 min.", "r²SCAN+rVV10 single point, 7 runs: from 15 s (10 atoms, 600 k-points) to 2.5 min (50 atoms, 40 k-points, cell with vacuum) on 16 vCPUs (AMD EPYC), summing to 8.8 min.", "r²SCAN+rVV10 single point, 3 runs (5 atoms): from 21 s (1,200 k-points) to 51 s (1,360 k-points) on 4 vCPUs (AMD EPYC), summing to 2.0 min.", "Together these used 9.6 vCPU-hours.", "These runs were for 5 cuts of its faces together."]}}